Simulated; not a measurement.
{"formula": "Ti6N5", "space_group": "C2/m", "property": "orbital make-up of the electronic states", "method": {"name": "r²SCAN, with Löwdin's projections of the states", "program": "our DFT code", "known_error": "In our tests on 61 crystals, our DFT code and VASP agreed within 0.05 eV on a centre and 1 point on a share nine times in ten, but another choice of orbitals often changes a share by 10 to 60% of itself, and typically moves a centre by 0.1 eV, or by 0.3 for an early metal's d and 0.7 for a metal's p."}, "notes": ["Our DFT code projects the states on free atoms' orbitals, made orthogonal by Löwdin's method, and our own script averages over energy, so counts and shares are approximate.", "A shell's centre is the mean energy of the middle 80% of its filled states, over all its element's atoms, and its marks are the means around their 10% and 90% points. Its count includes its share of the bonds, so a formally empty shell has one too.", "What a shell has below the lowest energy that is counted, as in the 2s bands of N, O and F, is left out, so its count can be short.", "Energies are from the Fermi level, and states are counted down to −12 eV. A shell may have gaps between its marks, so its centre is a mean and needn't be a level. Weight in a distant band can pull a mark far out, and the centre too.", "Densities of states are of both spins, and are converged to about 5%, except beside narrow peaks and in dips. Those at the Fermi level are averaged over about 0.1 eV, so beside a steep edge they take in its tail.", "The rest of the states lies in shells that aren't named, such as most elements' outer s, or in no orbital, as between the atoms. Most metals' empty p shells aren't projected on, so their neighbours' counts and shares take in part of that weight."], "structure": {"cell": {"a": 5.183, "b": 8.963, "c": 5.183, "beta": 109.57}, "sites": [["Ti", "4i", 0.2375, 0, 0.7619], ["Ti", "8j", 0.2418, 0.1747, 0.2465], ["N", "2a", 0, 0, 0], ["N", "4g", 0, 0.3343, 0], ["N", "4h", 0, 0.1655, 0.5]], "relaxed_in": "r²SCAN", "starting_structure": "a calculated one, made by putting other elements into a structure from the Materials Project or the Crystallography Open Database and relaxing it with the learned potential PET-OMat"}, "values": {"filled_shells": {"Ti 3d": {"electrons_per_atom": 2.6, "centre_eV": -3.51, "lower_mark_eV": -6.7, "upper_mark_eV": -0.5}, "N 2p": {"electrons_per_atom": 4.2, "centre_eV": -5.71, "lower_mark_eV": -7.2, "upper_mark_eV": -4.4}}, "states_at_the_fermi_level_per_eV_per_atom": 0.45, "mean_states_per_eV_per_atom_in_ranges_from_the_fermi_level": {"−1.5 to 0 eV": 0.31, "−0.3 to 0 eV": 0.34, "0 to 0.3 eV": 0.48, "0 to 1.5 eV": 0.65}, "shares_at_the_fermi_level_percent": {"Ti 3d": 89, "N 2p": 8, "the rest": 3}, "states_at_the_fermi_level_per_eV_per_atom_of_its_element": {"Ti 3d": 0.72, "N 2p": 0.083}}, "ground_state": {"method": "r²SCAN", "program": "our DFT code", "energy_above_hull_meV_per_atom": 0, "magnetic_order": "none"}, "notes_on_the_results": {"notes": ["Within 1.5 eV of the Fermi level the density of states, per eV and atom and averaged over about 0.1 eV, is highest (0.98) at the upper end of that range. Within 1.5 eV of the Fermi level it is lowest (0.25) at −0.35 eV."]}, "run_times": {"this_property": ["Our DFT code, r²SCAN single point with density of states (11 atoms, 448 k-points, 3,150-point k-mesh for the density of states): 29 s on 16 vCPUs (AMD EPYC)."]}}